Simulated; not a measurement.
{"formula": "Ce4As3", "space_group": "I-43d", "property": "Bader charges", "method": {"name": "r²SCAN+rVV10, with Bader's analysis of the density", "program": "our DFT code", "known_error": "In our tests on over 100 crystals, our DFT code's and VASP's mean charges of an element differed by 0.01 e in the median, and by about 0.3 e at most, in perchlorates, where our DFT code's match a calculation with all the electrons."}, "notes": ["A Bader charge is not an oxidation state: in a salt it's usually smaller, and in an alloy it also counts how the atoms share the space.", "Our own script averages the atoms' charges, and gives any maximum of the density on a bond between two like atoms of a non-metal or metalloid to those atoms.", "Electrons between the atoms, as in an electride, count as an atom's unless the density has a maximum there.", "The remaining notes are on the crystal's structure and ground state.", "r²SCAN leaves the 4f electron of trivalent Ce at the Fermi level, which can make an insulator a metal. A partly filled 4f shell has several states in r²SCAN, and a calculation can end in one that is up to 0.1 eV per atom above the lowest.", "r²SCAN+rVV10 can give a metal moments that are too large, or that the real one lacks, and can choose the wrong order."], "caution": "The crystal's structure or ground state is in some doubt; see the notes after the results.", "structure": {"cell": {"a": 9.064}, "sites": [["Ce", "16c", 0.0688, 0.0688, 0.0688], ["As", "12a", 0.375, 0, 0.25]], "relaxed_in": "r²SCAN+rVV10", "starting_structure": "a calculated one from the Materials Project"}, "values": {"mean_charges_e": {"Ce": 1.31, "As": -1.75}, "mean_basin_volumes_Å3": {"Ce": 23.1, "As": 31.3}}, "ground_state": {"method": "r²SCAN+rVV10", "program": "our DFT code", "energy_above_hull_meV_per_atom": 19, "magnetic_order": "ferromagnetic", "kind_of_order_is_decided_in_this_method": false}, "notes_on_the_results": {"notes": ["The remaining notes are on the crystal's structure and ground state.", "The magnetic order is undecided, since the states that were compared may fill their orbitals differently."]}, "run_times": {"this_property": ["Our DFT code, r²SCAN+rVV10 single point with Bader charges (14 atoms, 7×7×7 k-mesh, spin-polarised): 6.8 min on 16 vCPUs (AMD EPYC)."]}}